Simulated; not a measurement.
{"series": "A film of a polar (Pca2₁) fluorite-type crystal (111), 6 cation planes thick, at the polar bulk's lattice, between Ru(0001) electrodes, with 1/2 H added for each outermost cation at the top face", "what_changes": "the film", "about": "These values are gathered from the members' own records, and the series may have further members that aren't given here. A pair of members is compared in the methods that have both. The methods disagree on it if two put it in opposite orders, each by more than any stated margin, and it's otherwise too close to tell if one is within that margin. Signs are counted likewise. A percentage is null where the mean size is within the margin. Agreement between methods doesn't show that they're right.", "quantities": [{"quantity": "the electron barrier at the top electrode, with the polarisation pointing towards it, with HSE06's band edges, in eV", "methods_and_checks": ["Each is a shorted, periodic stack at 0 K, relaxed in r²SCAN+rVV10 in VASP from one domain, with interfaces that the learned potential PET-MAD proposed. The other methods are single points on that structure. The electrodes are strained onto the film, by amounts and in cells that can differ between members. An alloy is one ordered arrangement. A stack with an electrode of pure Fe, Co or Ni has collinear spin, and any other has no spin, even if it's magnetic. A barrier is the distance from the Fermi level to the film's band edge, extrapolated to its outermost cations along the straight line of the electrostatic potential at its middle's atoms, whose slope is the field. In a polar (001) fluorite that line is fitted with a tail from each face, which falls to 31% a plane, so its field is the one that the middle would have without the faces' distortions. The values with HSE06's edges are r²SCAN+rVV10's, moved by HSE06's shift of the edge in the film's bulk, so for one bulk their changes are r²SCAN+rVV10's own. These ideal interfaces miss our marks against measured ones, which are rough, oxidised and full of defects. Our 52 barriers with HSE06's edges are a mean of 0.6 eV (28%) off, counting three that we couldn't calculate as wholly wrong, and their changes between electrodes 0.47 eV (94%), with 71% of signs right. In GaN the Fermi level always came out too near the valence band, by up to 1.2 eV. In our own tests, HSE06 in the whole stack differed from its edges alone by a mean of 0.15 eV, and by up to 0.7 (25%). An electrode twice as thick moved two stacks' barriers by up to 0.07 eV (3%), and Quantum ESPRESSO matched VASP's PBEsol barriers to a mean of 0.01 eV (under 1%). Faces of nearly the same energy can have very different barriers, and the search can miss a lower one. Between HfO₂, Hf₀.₅Zr₀.₅O₂ and ZrO₂ on one electrode, beyond the usual shift between those films, 30% of the barriers differed by over 0.25 eV (14% of their mean), and the worst by 2.5 eV, which can reverse the change on switching. So such a difference may come from the face that was found, and not from the film or electrode."], "members": [{"member": "HfO₂", "note": "Its cell has 45 Å², with an electrode strained by up to 2%.", "HSE06's edges on r²SCAN+rVV10's line-up": 2.64}, {"member": "Hf₀.₅Zr₀.₅O₂", "note": "Its cell has 45 Å², with an electrode strained by up to 3%.", "HSE06's edges on r²SCAN+rVV10's line-up": 2.35}, {"member": "ZrO₂", "note": "Its cell has 46 Å², with an electrode strained by up to 3%.", "HSE06's edges on r²SCAN+rVV10's line-up": 2.14}]}, {"quantity": "the electron barrier at the top electrode, with the polarisation pointing towards it, in eV", "methods_and_checks": ["Each is a shorted, periodic stack at 0 K, relaxed in r²SCAN+rVV10 in VASP from one domain, with interfaces that the learned potential PET-MAD proposed. The other methods are single points on that structure. The electrodes are strained onto the film, by amounts and in cells that can differ between members. An alloy is one ordered arrangement. A stack with an electrode of pure Fe, Co or Ni has collinear spin, and any other has no spin, even if it's magnetic. A barrier is the distance from the Fermi level to the film's band edge, extrapolated to its outermost cations along the straight line of the electrostatic potential at its middle's atoms, whose slope is the field. In a polar (001) fluorite that line is fitted with a tail from each face, which falls to 31% a plane, so its field is the one that the middle would have without the faces' distortions. These ideal interfaces miss our marks against measured ones, which are rough, oxidised and full of defects. Our 52 barriers with HSE06's edges are a mean of 0.6 eV (28%) off, counting three that we couldn't calculate as wholly wrong, and their changes between electrodes 0.47 eV (94%), with 71% of signs right. In GaN the Fermi level always came out too near the valence band, by up to 1.2 eV. In our own tests, HSE06 in the whole stack differed from its edges alone by a mean of 0.15 eV, and by up to 0.7 (25%). An electrode twice as thick moved two stacks' barriers by up to 0.07 eV (3%), and Quantum ESPRESSO matched VASP's PBEsol barriers to a mean of 0.01 eV (under 1%). Faces of nearly the same energy can have very different barriers, and the search can miss a lower one. Between HfO₂, Hf₀.₅Zr₀.₅O₂ and ZrO₂ on one electrode, beyond the usual shift between those films, 30% of the barriers differed by over 0.25 eV (14% of their mean), and the worst by 2.5 eV, which can reverse the change on switching. So such a difference may come from the face that was found, and not from the film or electrode."], "members": [{"member": "HfO₂", "note": "Its cell has 45 Å², with an electrode strained by up to 2%.", "r²SCAN+rVV10": 2.22, "PBEsol": 1.92, "LDA": 1.83, "RPBE": 2.07, "TASK": 2.74}, {"member": "Hf₀.₅Zr₀.₅O₂", "note": "Its cell has 45 Å², with an electrode strained by up to 3%.", "r²SCAN+rVV10": 1.93, "PBEsol": 1.65, "LDA": 1.59, "RPBE": 1.73, "TASK": 2.31}, {"member": "ZrO₂", "note": "Its cell has 46 Å², with an electrode strained by up to 3%.", "r²SCAN+rVV10": 1.73, "PBEsol": 1.46, "LDA": 1.42, "RPBE": 1.53, "TASK": 2.08}], "agreement": {"margin": 0.05, "all methods": {"on_each_member's_sign": {"agree": 3, "disagree": 0}, "on_each_pair's_order": {"agree": 3, "disagree": 0}}, "PBEsol against r²SCAN+rVV10": {"on_each_member's_sign": {"agree": 3, "disagree": 0}, "on_each_pair's_order": {"agree": 3, "disagree": 0}, "mean_difference": -0.283, "mean_absolute_difference_as_percent_of_the_mean_size": 14.5, "mean_absolute_difference_in_changes_between_members_as_percent_of_their_mean_size": 6.1}, "LDA against r²SCAN+rVV10": {"on_each_member's_sign": {"agree": 3, "disagree": 0}, "on_each_pair's_order": {"agree": 3, "disagree": 0}, "mean_difference": -0.347, "mean_absolute_difference_as_percent_of_the_mean_size": 17.7, "mean_absolute_difference_in_changes_between_members_as_percent_of_their_mean_size": 16.3}, "RPBE against r²SCAN+rVV10": {"on_each_member's_sign": {"agree": 3, "disagree": 0}, "on_each_pair's_order": {"agree": 3, "disagree": 0}, "mean_difference": -0.183, "mean_absolute_difference_as_percent_of_the_mean_size": 9.4, "mean_absolute_difference_in_changes_between_members_as_percent_of_their_mean_size": 10.2}, "TASK against r²SCAN+rVV10": {"on_each_member's_sign": {"agree": 3, "disagree": 0}, "on_each_pair's_order": {"agree": 3, "disagree": 0}, "mean_difference": 0.417, "mean_absolute_difference_as_percent_of_the_mean_size": 21.3, "mean_absolute_difference_in_changes_between_members_as_percent_of_their_mean_size": 34.7}}}, {"quantity": "the electron barrier at the top electrode, with the polarisation pointing away from it, with HSE06's band edges, in eV", "methods_and_checks": ["Each is a shorted, periodic stack at 0 K, relaxed in r²SCAN+rVV10 in VASP from one domain, with interfaces that the learned potential PET-MAD proposed. The other methods are single points on that structure. The electrodes are strained onto the film, by amounts and in cells that can differ between members. An alloy is one ordered arrangement. A stack with an electrode of pure Fe, Co or Ni has collinear spin, and any other has no spin, even if it's magnetic. A barrier is the distance from the Fermi level to the film's band edge, extrapolated to its outermost cations along the straight line of the electrostatic potential at its middle's atoms, whose slope is the field. In a polar (001) fluorite that line is fitted with a tail from each face, which falls to 31% a plane, so its field is the one that the middle would have without the faces' distortions. The values with HSE06's edges are r²SCAN+rVV10's, moved by HSE06's shift of the edge in the film's bulk, so for one bulk their changes are r²SCAN+rVV10's own. These ideal interfaces miss our marks against measured ones, which are rough, oxidised and full of defects. Our 52 barriers with HSE06's edges are a mean of 0.6 eV (28%) off, counting three that we couldn't calculate as wholly wrong, and their changes between electrodes 0.47 eV (94%), with 71% of signs right. In GaN the Fermi level always came out too near the valence band, by up to 1.2 eV. In our own tests, HSE06 in the whole stack differed from its edges alone by a mean of 0.15 eV, and by up to 0.7 (25%). An electrode twice as thick moved two stacks' barriers by up to 0.07 eV (3%), and Quantum ESPRESSO matched VASP's PBEsol barriers to a mean of 0.01 eV (under 1%). Faces of nearly the same energy can have very different barriers, and the search can miss a lower one. Between HfO₂, Hf₀.₅Zr₀.₅O₂ and ZrO₂ on one electrode, beyond the usual shift between those films, 30% of the barriers differed by over 0.25 eV (14% of their mean), and the worst by 2.5 eV, which can reverse the change on switching. So such a difference may come from the face that was found, and not from the film or electrode."], "members": [{"member": "HfO₂", "note": "Its cell has 45 Å², with an electrode strained by up to 2%.", "HSE06's edges on r²SCAN+rVV10's line-up": 2.69}, {"member": "Hf₀.₅Zr₀.₅O₂", "note": "Its cell has 45 Å², with an electrode strained by up to 3%.", "HSE06's edges on r²SCAN+rVV10's line-up": 2.32}, {"member": "ZrO₂", "note": "Its cell has 46 Å², with an electrode strained by up to 3%.", "HSE06's edges on r²SCAN+rVV10's line-up": 2.14}]}, {"quantity": "the electron barrier at the top electrode, with the polarisation pointing away from it, in eV", "methods_and_checks": ["Each is a shorted, periodic stack at 0 K, relaxed in r²SCAN+rVV10 in VASP from one domain, with interfaces that the learned potential PET-MAD proposed. The other methods are single points on that structure. The electrodes are strained onto the film, by amounts and in cells that can differ between members. An alloy is one ordered arrangement. A stack with an electrode of pure Fe, Co or Ni has collinear spin, and any other has no spin, even if it's magnetic. A barrier is the distance from the Fermi level to the film's band edge, extrapolated to its outermost cations along the straight line of the electrostatic potential at its middle's atoms, whose slope is the field. In a polar (001) fluorite that line is fitted with a tail from each face, which falls to 31% a plane, so its field is the one that the middle would have without the faces' distortions. These ideal interfaces miss our marks against measured ones, which are rough, oxidised and full of defects. Our 52 barriers with HSE06's edges are a mean of 0.6 eV (28%) off, counting three that we couldn't calculate as wholly wrong, and their changes between electrodes 0.47 eV (94%), with 71% of signs right. In GaN the Fermi level always came out too near the valence band, by up to 1.2 eV. In our own tests, HSE06 in the whole stack differed from its edges alone by a mean of 0.15 eV, and by up to 0.7 (25%). An electrode twice as thick moved two stacks' barriers by up to 0.07 eV (3%), and Quantum ESPRESSO matched VASP's PBEsol barriers to a mean of 0.01 eV (under 1%). Faces of nearly the same energy can have very different barriers, and the search can miss a lower one. Between HfO₂, Hf₀.₅Zr₀.₅O₂ and ZrO₂ on one electrode, beyond the usual shift between those films, 30% of the barriers differed by over 0.25 eV (14% of their mean), and the worst by 2.5 eV, which can reverse the change on switching. So such a difference may come from the face that was found, and not from the film or electrode."], "members": [{"member": "HfO₂", "note": "Its cell has 45 Å², with an electrode strained by up to 2%.", "r²SCAN+rVV10": 2.27, "PBEsol": 1.93, "LDA": 1.86, "RPBE": 2.1, "TASK": 2.82}, {"member": "Hf₀.₅Zr₀.₅O₂", "note": "Its cell has 45 Å², with an electrode strained by up to 3%.", "r²SCAN+rVV10": 1.89, "PBEsol": 1.6, "LDA": 1.54, "RPBE": 1.69, "TASK": 2.3}, {"member": "ZrO₂", "note": "Its cell has 46 Å², with an electrode strained by up to 3%.", "r²SCAN+rVV10": 1.73, "PBEsol": 1.44, "LDA": 1.39, "RPBE": 1.52, "TASK": 2.11}], "agreement": {"margin": 0.05, "all methods": {"on_each_member's_sign": {"agree": 3, "disagree": 0}, "on_each_pair's_order": {"agree": 3, "disagree": 0}}, "PBEsol against r²SCAN+rVV10": {"on_each_member's_sign": {"agree": 3, "disagree": 0}, "on_each_pair's_order": {"agree": 3, "disagree": 0}, "mean_difference": -0.307, "mean_absolute_difference_as_percent_of_the_mean_size": 15.6, "mean_absolute_difference_in_changes_between_members_as_percent_of_their_mean_size": 9.3}, "LDA against r²SCAN+rVV10": {"on_each_member's_sign": {"agree": 3, "disagree": 0}, "on_each_pair's_order": {"agree": 3, "disagree": 0}, "mean_difference": -0.367, "mean_absolute_difference_as_percent_of_the_mean_size": 18.7, "mean_absolute_difference_in_changes_between_members_as_percent_of_their_mean_size": 13.0}, "RPBE against r²SCAN+rVV10": {"on_each_member's_sign": {"agree": 3, "disagree": 0}, "on_each_pair's_order": {"agree": 3, "disagree": 0}, "mean_difference": -0.193, "mean_absolute_difference_as_percent_of_the_mean_size": 9.8, "mean_absolute_difference_in_changes_between_members_as_percent_of_their_mean_size": 7.4}, "TASK against r²SCAN+rVV10": {"on_each_member's_sign": {"agree": 3, "disagree": 0}, "on_each_pair's_order": {"agree": 3, "disagree": 0}, "mean_difference": 0.447, "mean_absolute_difference_as_percent_of_the_mean_size": 22.8, "mean_absolute_difference_in_changes_between_members_as_percent_of_their_mean_size": 31.5}}}, {"quantity": "the upward polarisation in the film's middle, as a share of the bulk's at the same strain, after relaxing from the upward state", "methods_and_checks": ["Each is a shorted, periodic stack at 0 K, relaxed in r²SCAN+rVV10 in VASP from one domain, with interfaces that the learned potential PET-MAD proposed. The other methods are single points on that structure. The electrodes are strained onto the film, by amounts and in cells that can differ between members. An alloy is one ordered arrangement. A stack with an electrode of pure Fe, Co or Ni has collinear spin, and any other has no spin, even if it's magnetic. The barriers' changes on switching also miss our mark. Eight are a mean of 0.7 eV (130%) from measured ones, which is worse than guessing no change. SrRuO₃'s screening length on BaTiO₃ is 2.1 and 3.4 times two measured ones. An electrode twice as thick moved two stacks' changes by 0.05 eV (14 and 10%). Faces of nearly the same energy can have very different barriers, and the search can miss a lower one. Between HfO₂, Hf₀.₅Zr₀.₅O₂ and ZrO₂ on one electrode, beyond the usual shift between those films, 30% of the barriers differed by over 0.25 eV (14% of their mean), and the worst by 2.5 eV, which can reverse the change on switching. So such a difference may come from the face that was found, and not from the film or electrode."], "members": [{"member": "HfO₂", "note": "Its cell has 45 Å², with an electrode strained by up to 2%.", "r²SCAN+rVV10": 1.06}, {"member": "Hf₀.₅Zr₀.₅O₂", "note": "Its cell has 45 Å², with an electrode strained by up to 3%.", "r²SCAN+rVV10": 1.07}, {"member": "ZrO₂", "note": "Its cell has 46 Å², with an electrode strained by up to 3%.", "r²SCAN+rVV10": 1.09}]}, {"quantity": "the downward polarisation in the film's middle, as a share of the bulk's at the same strain, after relaxing from the downward state", "methods_and_checks": ["Each is a shorted, periodic stack at 0 K, relaxed in r²SCAN+rVV10 in VASP from one domain, with interfaces that the learned potential PET-MAD proposed. The other methods are single points on that structure. The electrodes are strained onto the film, by amounts and in cells that can differ between members. An alloy is one ordered arrangement. A stack with an electrode of pure Fe, Co or Ni has collinear spin, and any other has no spin, even if it's magnetic. The barriers' changes on switching also miss our mark. Eight are a mean of 0.7 eV (130%) from measured ones, which is worse than guessing no change. SrRuO₃'s screening length on BaTiO₃ is 2.1 and 3.4 times two measured ones. An electrode twice as thick moved two stacks' changes by 0.05 eV (14 and 10%). Faces of nearly the same energy can have very different barriers, and the search can miss a lower one. Between HfO₂, Hf₀.₅Zr₀.₅O₂ and ZrO₂ on one electrode, beyond the usual shift between those films, 30% of the barriers differed by over 0.25 eV (14% of their mean), and the worst by 2.5 eV, which can reverse the change on switching. So such a difference may come from the face that was found, and not from the film or electrode."], "members": [{"member": "HfO₂", "note": "Its cell has 45 Å², with an electrode strained by up to 2%.", "r²SCAN+rVV10": 1.03}, {"member": "Hf₀.₅Zr₀.₅O₂", "note": "Its cell has 45 Å², with an electrode strained by up to 3%.", "r²SCAN+rVV10": 1.06}, {"member": "ZrO₂", "note": "Its cell has 46 Å², with an electrode strained by up to 3%.", "r²SCAN+rVV10": 1.09}]}, {"quantity": "the top electrode's electron barrier with the polarisation pointing away from it, less that with it pointing towards it, in eV", "methods_and_checks": ["Each is a shorted, periodic stack at 0 K, relaxed in r²SCAN+rVV10 in VASP from one domain, with interfaces that the learned potential PET-MAD proposed. The other methods are single points on that structure. The electrodes are strained onto the film, by amounts and in cells that can differ between members. An alloy is one ordered arrangement. A stack with an electrode of pure Fe, Co or Ni has collinear spin, and any other has no spin, even if it's magnetic. A barrier is the distance from the Fermi level to the film's band edge, extrapolated to its outermost cations along the straight line of the electrostatic potential at its middle's atoms, whose slope is the field. In a polar (001) fluorite that line is fitted with a tail from each face, which falls to 31% a plane, so its field is the one that the middle would have without the faces' distortions. A cubic electrode on a perovskite starts from one registry in both polarities, and otherwise each polarity has its own lowest interfaces. A change in their bonding can outweigh the imperfect screening, and reverse the sign. The barriers' changes on switching also miss our mark. Eight are a mean of 0.7 eV (130%) from measured ones, which is worse than guessing no change. SrRuO₃'s screening length on BaTiO₃ is 2.1 and 3.4 times two measured ones. An electrode twice as thick moved two stacks' changes by 0.05 eV (14 and 10%). Faces of nearly the same energy can have very different barriers, and the search can miss a lower one. Between HfO₂, Hf₀.₅Zr₀.₅O₂ and ZrO₂ on one electrode, beyond the usual shift between those films, 30% of the barriers differed by over 0.25 eV (14% of their mean), and the worst by 2.5 eV, which can reverse the change on switching. So such a difference may come from the face that was found, and not from the film or electrode."], "members": [{"member": "HfO₂", "note": "Its cell has 45 Å², with an electrode strained by up to 2%.", "r²SCAN+rVV10": 0.05, "PBEsol": 0.01, "LDA": 0.03, "RPBE": 0.03, "TASK": 0.08}, {"member": "Hf₀.₅Zr₀.₅O₂", "note": "Its cell has 45 Å², with an electrode strained by up to 3%.", "r²SCAN+rVV10": -0.04, "PBEsol": -0.05, "LDA": -0.05, "RPBE": -0.04, "TASK": -0.01}, {"member": "ZrO₂", "note": "Its cell has 46 Å², with an electrode strained by up to 3%.", "r²SCAN+rVV10": 0.0, "PBEsol": -0.02, "LDA": -0.03, "RPBE": -0.01, "TASK": 0.03}], "agreement": {"margin": 0.05, "all methods": {"on_each_member's_sign": {"agree": 0, "disagree": 0, "too_close_to_tell": 3}, "on_each_pair's_order": {"agree": 1, "disagree": 0, "too_close_to_tell": 2}}, "PBEsol against r²SCAN+rVV10": {"on_each_member's_sign": {"agree": 0, "disagree": 0, "too_close_to_tell": 3}, "on_each_pair's_order": {"agree": 1, "disagree": 0, "too_close_to_tell": 2}, "mean_difference": -0.0233, "mean_absolute_difference_as_percent_of_the_mean_size": null, "mean_absolute_difference_in_changes_between_members_as_percent_of_their_mean_size": 33.3}, "LDA against r²SCAN+rVV10": {"on_each_member's_sign": {"agree": 0, "disagree": 0, "too_close_to_tell": 3}, "on_each_pair's_order": {"agree": 1, "disagree": 0, "too_close_to_tell": 2}, "mean_difference": -0.02, "mean_absolute_difference_as_percent_of_the_mean_size": null, "mean_absolute_difference_in_changes_between_members_as_percent_of_their_mean_size": 22.2}, "RPBE against r²SCAN+rVV10": {"on_each_member's_sign": {"agree": 0, "disagree": 0, "too_close_to_tell": 3}, "on_each_pair's_order": {"agree": 1, "disagree": 0, "too_close_to_tell": 2}, "mean_difference": -0.01, "mean_absolute_difference_as_percent_of_the_mean_size": null, "mean_absolute_difference_in_changes_between_members_as_percent_of_their_mean_size": 22.2}, "TASK against r²SCAN+rVV10": {"on_each_member's_sign": {"agree": 0, "disagree": 0, "too_close_to_tell": 3}, "on_each_pair's_order": {"agree": 1, "disagree": 0, "too_close_to_tell": 2}, "mean_difference": 0.03, "mean_absolute_difference_as_percent_of_the_mean_size": null, "mean_absolute_difference_in_changes_between_members_as_percent_of_their_mean_size": 0.0}}}, {"quantity": "the top electrode's effective screening length, in Å", "methods_and_checks": ["Each is a shorted, periodic stack at 0 K, relaxed in r²SCAN+rVV10 in VASP from one domain, with interfaces that the learned potential PET-MAD proposed. The other methods are single points on that structure. The electrodes are strained onto the film, by amounts and in cells that can differ between members. An alloy is one ordered arrangement. A stack with an electrode of pure Fe, Co or Ni has collinear spin, and any other has no spin, even if it's magnetic. A barrier is the distance from the Fermi level to the film's band edge, extrapolated to its outermost cations along the straight line of the electrostatic potential at its middle's atoms, whose slope is the field. In a polar (001) fluorite that line is fitted with a tail from each face, which falls to 31% a plane, so its field is the one that the middle would have without the faces' distortions. The effective screening length is ε₀ times the barrier's change on switching, over the displacement field's. A cubic electrode on a perovskite starts from one registry in both polarities, and otherwise each polarity has its own lowest interfaces. A change in their bonding can outweigh the imperfect screening, and reverse the sign. The barriers' changes on switching also miss our mark. Eight are a mean of 0.7 eV (130%) from measured ones, which is worse than guessing no change. SrRuO₃'s screening length on BaTiO₃ is 2.1 and 3.4 times two measured ones. An electrode twice as thick moved two stacks' changes by 0.05 eV (14 and 10%). Faces of nearly the same energy can have very different barriers, and the search can miss a lower one. Between HfO₂, Hf₀.₅Zr₀.₅O₂ and ZrO₂ on one electrode, beyond the usual shift between those films, 30% of the barriers differed by over 0.25 eV (14% of their mean), and the worst by 2.5 eV, which can reverse the change on switching. So such a difference may come from the face that was found, and not from the film or electrode."], "members": [{"member": "HfO₂", "note": "Its cell has 45 Å², with an electrode strained by up to 2%.", "r²SCAN+rVV10": 0.006}, {"member": "Hf₀.₅Zr₀.₅O₂", "note": "Its cell has 45 Å², with an electrode strained by up to 3%.", "r²SCAN+rVV10": -0.005}, {"member": "ZrO₂", "note": "Its cell has 46 Å², with an electrode strained by up to 3%.", "r²SCAN+rVV10": 0.0}]}, {"quantity": "the built-in voltage, as the top's electron barrier less the bottom's at no displacement field, in V", "methods_and_checks": ["Each is a shorted, periodic stack at 0 K, relaxed in r²SCAN+rVV10 in VASP from one domain, with interfaces that the learned potential PET-MAD proposed. The other methods are single points on that structure. The electrodes are strained onto the film, by amounts and in cells that can differ between members. An alloy is one ordered arrangement. A stack with an electrode of pure Fe, Co or Ni has collinear spin, and any other has no spin, even if it's magnetic. A barrier is the distance from the Fermi level to the film's band edge, extrapolated to its outermost cations along the straight line of the electrostatic potential at its middle's atoms, whose slope is the field. In a polar (001) fluorite that line is fitted with a tail from each face, which falls to 31% a plane, so its field is the one that the middle would have without the faces' distortions. The four built-in voltages that we checked against measurements were a mean of 1.3 V (about 190%) off, and two had the wrong sign. Faces of nearly the same energy can have very different barriers, and the search can miss a lower one. Between HfO₂, Hf₀.₅Zr₀.₅O₂ and ZrO₂ on one electrode, beyond the usual shift between those films, 30% of the barriers differed by over 0.25 eV (14% of their mean), and the worst by 2.5 eV, which can reverse the change on switching. So such a difference may come from the face that was found, and not from the film or electrode."], "members": [{"member": "HfO₂", "note": "Its cell has 45 Å², with an electrode strained by up to 2%.", "r²SCAN+rVV10": 0.02, "PBEsol": 0.01, "LDA": 0.0, "RPBE": 0.03, "TASK": 0.05}, {"member": "Hf₀.₅Zr₀.₅O₂", "note": "Its cell has 45 Å², with an electrode strained by up to 3%.", "r²SCAN+rVV10": -0.02, "PBEsol": -0.03, "LDA": -0.04, "RPBE": -0.02, "TASK": 0.0}, {"member": "ZrO₂", "note": "Its cell has 46 Å², with an electrode strained by up to 3%.", "r²SCAN+rVV10": -0.02, "PBEsol": -0.03, "LDA": -0.03, "RPBE": -0.02, "TASK": 0.0}], "agreement": {"margin": 0.05, "all methods": {"on_each_member's_sign": {"agree": 0, "disagree": 0, "too_close_to_tell": 3}, "on_each_pair's_order": {"agree": 0, "disagree": 0, "too_close_to_tell": 3}}, "PBEsol against r²SCAN+rVV10": {"on_each_member's_sign": {"agree": 0, "disagree": 0, "too_close_to_tell": 3}, "on_each_pair's_order": {"agree": 0, "disagree": 0, "too_close_to_tell": 3}, "mean_difference": -0.01, "mean_absolute_difference_as_percent_of_the_mean_size": null, "mean_absolute_difference_in_changes_between_members_as_percent_of_their_mean_size": null}, "LDA against r²SCAN+rVV10": {"on_each_member's_sign": {"agree": 0, "disagree": 0, "too_close_to_tell": 3}, "on_each_pair's_order": {"agree": 0, "disagree": 0, "too_close_to_tell": 3}, "mean_difference": -0.0167, "mean_absolute_difference_as_percent_of_the_mean_size": null, "mean_absolute_difference_in_changes_between_members_as_percent_of_their_mean_size": null}, "RPBE against r²SCAN+rVV10": {"on_each_member's_sign": {"agree": 0, "disagree": 0, "too_close_to_tell": 3}, "on_each_pair's_order": {"agree": 0, "disagree": 0, "too_close_to_tell": 3}, "mean_difference": 0.00333, "mean_absolute_difference_as_percent_of_the_mean_size": null, "mean_absolute_difference_in_changes_between_members_as_percent_of_their_mean_size": null}, "TASK against r²SCAN+rVV10": {"on_each_member's_sign": {"agree": 0, "disagree": 0, "too_close_to_tell": 3}, "on_each_pair's_order": {"agree": 0, "disagree": 0, "too_close_to_tell": 3}, "mean_difference": 0.0233, "mean_absolute_difference_as_percent_of_the_mean_size": null, "mean_absolute_difference_in_changes_between_members_as_percent_of_their_mean_size": null}}}, {"quantity": "the energy polarised upwards less downwards, in J/m²", "methods_and_checks": ["Each is a shorted, periodic stack at 0 K, relaxed in r²SCAN+rVV10 in VASP from one domain, with interfaces that the learned potential PET-MAD proposed. The other methods are single points on that structure. The electrodes are strained onto the film, by amounts and in cells that can differ between members. An alloy is one ordered arrangement. A stack with an electrode of pure Fe, Co or Ni has collinear spin, and any other has no spin, even if it's magnetic. These energies have no measured values to be checked against. Faces of nearly the same energy can have very different barriers, and the search can miss a lower one. Between HfO₂, Hf₀.₅Zr₀.₅O₂ and ZrO₂ on one electrode, beyond the usual shift between those films, 30% of the barriers differed by over 0.25 eV (14% of their mean), and the worst by 2.5 eV, which can reverse the change on switching. So such a difference may come from the face that was found, and not from the film or electrode."], "members": [{"member": "HfO₂", "note": "Its cell has 45 Å², with an electrode strained by up to 2%.", "r²SCAN+rVV10": -0.16, "PBEsol": -0.16, "LDA": -0.16, "RPBE": -0.14}, {"member": "Hf₀.₅Zr₀.₅O₂", "note": "Its cell has 45 Å², with an electrode strained by up to 3%.", "r²SCAN+rVV10": -0.21, "PBEsol": -0.2, "LDA": -0.21, "RPBE": -0.18}, {"member": "ZrO₂", "note": "Its cell has 46 Å², with an electrode strained by up to 3%.", "r²SCAN+rVV10": -0.18, "PBEsol": -0.17, "LDA": -0.18, "RPBE": -0.16}], "agreement": {"margin": 0.03, "all methods": {"on_each_member's_sign": {"agree": 3, "disagree": 0}, "on_each_pair's_order": {"agree": 1, "disagree": 0, "too_close_to_tell": 2}}, "PBEsol against r²SCAN+rVV10": {"on_each_member's_sign": {"agree": 3, "disagree": 0}, "on_each_pair's_order": {"agree": 1, "disagree": 0, "too_close_to_tell": 2}, "mean_difference": 0.00667, "mean_absolute_difference_as_percent_of_the_mean_size": 3.6, "mean_absolute_difference_in_changes_between_members_as_percent_of_their_mean_size": 20.0}, "LDA against r²SCAN+rVV10": {"on_each_member's_sign": {"agree": 3, "disagree": 0}, "on_each_pair's_order": {"agree": 1, "disagree": 0, "too_close_to_tell": 2}, "mean_difference": 0.0, "mean_absolute_difference_as_percent_of_the_mean_size": 0.0, "mean_absolute_difference_in_changes_between_members_as_percent_of_their_mean_size": 0.0}, "RPBE against r²SCAN+rVV10": {"on_each_member's_sign": {"agree": 3, "disagree": 0}, "on_each_pair's_order": {"agree": 1, "disagree": 0, "too_close_to_tell": 2}, "mean_difference": 0.0233, "mean_absolute_difference_as_percent_of_the_mean_size": 12.7, "mean_absolute_difference_in_changes_between_members_as_percent_of_their_mean_size": 20.0}}}, {"quantity": "the energy of the change, with the film polarised upwards, in eV for each atom or OH added, removed or replaced, against the gases' molecules", "methods_and_checks": ["Each is a shorted, periodic stack at 0 K, relaxed in r²SCAN+rVV10 in VASP from one domain, with interfaces that the learned potential PET-MAD proposed. The other methods are single points on that structure. The electrodes are strained onto the film, by amounts and in cells that can differ between members. An alloy is one ordered arrangement. A stack with an electrode of pure Fe, Co or Ni has collinear spin, and any other has no spin, even if it's magnetic. These energies have no measured values to be checked against. Faces of nearly the same energy can have very different barriers, and the search can miss a lower one. Between HfO₂, Hf₀.₅Zr₀.₅O₂ and ZrO₂ on one electrode, beyond the usual shift between those films, 30% of the barriers differed by over 0.25 eV (14% of their mean), and the worst by 2.5 eV, which can reverse the change on switching. So such a difference may come from the face that was found, and not from the film or electrode."], "members": [{"member": "HfO₂", "note": "Its cell has 45 Å², with an electrode strained by up to 2%.", "r²SCAN+rVV10": -0.6, "PBEsol": -0.6, "LDA": -0.73, "RPBE": -0.34}, {"member": "Hf₀.₅Zr₀.₅O₂", "note": "Its cell has 45 Å², with an electrode strained by up to 3%.", "r²SCAN+rVV10": -0.61, "PBEsol": -0.61, "LDA": -0.75, "RPBE": -0.33}, {"member": "ZrO₂", "note": "Its cell has 46 Å², with an electrode strained by up to 3%.", "r²SCAN+rVV10": -0.59, "PBEsol": -0.58, "LDA": -0.72, "RPBE": -0.3}], "agreement": {"margin": 0.05, "all methods": {"on_each_member's_sign": {"agree": 3, "disagree": 0}, "on_each_pair's_order": {"agree": 0, "disagree": 0, "too_close_to_tell": 3}}, "PBEsol against r²SCAN+rVV10": {"on_each_member's_sign": {"agree": 3, "disagree": 0}, "on_each_pair's_order": {"agree": 0, "disagree": 0, "too_close_to_tell": 3}, "mean_difference": 0.00333, "mean_absolute_difference_as_percent_of_the_mean_size": 0.6, "mean_absolute_difference_in_changes_between_members_as_percent_of_their_mean_size": null}, "LDA against r²SCAN+rVV10": {"on_each_member's_sign": {"agree": 3, "disagree": 0}, "on_each_pair's_order": {"agree": 0, "disagree": 0, "too_close_to_tell": 3}, "mean_difference": -0.133, "mean_absolute_difference_as_percent_of_the_mean_size": 22.2, "mean_absolute_difference_in_changes_between_members_as_percent_of_their_mean_size": null}, "RPBE against r²SCAN+rVV10": {"on_each_member's_sign": {"agree": 3, "disagree": 0}, "on_each_pair's_order": {"agree": 0, "disagree": 0, "too_close_to_tell": 3}, "mean_difference": 0.277, "mean_absolute_difference_as_percent_of_the_mean_size": 46.1, "mean_absolute_difference_in_changes_between_members_as_percent_of_their_mean_size": null}}}, {"quantity": "the energy of the change, with the film polarised downwards, in eV for each atom or OH added, removed or replaced, against the gases' molecules", "methods_and_checks": ["Each is a shorted, periodic stack at 0 K, relaxed in r²SCAN+rVV10 in VASP from one domain, with interfaces that the learned potential PET-MAD proposed. The other methods are single points on that structure. The electrodes are strained onto the film, by amounts and in cells that can differ between members. An alloy is one ordered arrangement. A stack with an electrode of pure Fe, Co or Ni has collinear spin, and any other has no spin, even if it's magnetic. These energies have no measured values to be checked against. Faces of nearly the same energy can have very different barriers, and the search can miss a lower one. Between HfO₂, Hf₀.₅Zr₀.₅O₂ and ZrO₂ on one electrode, beyond the usual shift between those films, 30% of the barriers differed by over 0.25 eV (14% of their mean), and the worst by 2.5 eV, which can reverse the change on switching. So such a difference may come from the face that was found, and not from the film or electrode."], "members": [{"member": "HfO₂", "note": "Its cell has 45 Å², with an electrode strained by up to 2%.", "r²SCAN+rVV10": -0.38, "PBEsol": -0.38, "LDA": -0.5, "RPBE": -0.14}, {"member": "Hf₀.₅Zr₀.₅O₂", "note": "Its cell has 45 Å², with an electrode strained by up to 3%.", "r²SCAN+rVV10": -0.31, "PBEsol": -0.33, "LDA": -0.45, "RPBE": -0.08}, {"member": "ZrO₂", "note": "Its cell has 46 Å², with an electrode strained by up to 3%.", "r²SCAN+rVV10": -0.33, "PBEsol": -0.34, "LDA": -0.47, "RPBE": -0.08}], "agreement": {"margin": 0.05, "all methods": {"on_each_member's_sign": {"agree": 3, "disagree": 0}, "on_each_pair's_order": {"agree": 0, "disagree": 0, "too_close_to_tell": 3}}, "PBEsol against r²SCAN+rVV10": {"on_each_member's_sign": {"agree": 3, "disagree": 0}, "on_each_pair's_order": {"agree": 0, "disagree": 0, "too_close_to_tell": 3}, "mean_difference": -0.01, "mean_absolute_difference_as_percent_of_the_mean_size": 2.9, "mean_absolute_difference_in_changes_between_members_as_percent_of_their_mean_size": null}, "LDA against r²SCAN+rVV10": {"on_each_member's_sign": {"agree": 3, "disagree": 0}, "on_each_pair's_order": {"agree": 0, "disagree": 0, "too_close_to_tell": 3}, "mean_difference": -0.133, "mean_absolute_difference_as_percent_of_the_mean_size": 39.2, "mean_absolute_difference_in_changes_between_members_as_percent_of_their_mean_size": null}, "RPBE against r²SCAN+rVV10": {"on_each_member's_sign": {"agree": 3, "disagree": 0}, "on_each_pair's_order": {"agree": 1, "disagree": 0, "too_close_to_tell": 2}, "mean_difference": 0.24, "mean_absolute_difference_as_percent_of_the_mean_size": 70.6, "mean_absolute_difference_in_changes_between_members_as_percent_of_their_mean_size": null}}}]}